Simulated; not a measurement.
{"formula": "Ca2AuGa7", "space_group": "P-4m2", "property": "plasma frequency and Fermi velocity", "method": {"name": "r²SCAN", "program": "The DFT code and BoltzTraP2 26.3.1", "known_error": "In our tests on 28 metals, its plasma frequencies missed the measured ones by 13% in the median and were mostly too high, most of all in the magnets Fe and FeSn, at 1.7 and 2.6 times the measured."}, "notes": ["BoltzTraP2 interpolated the bands from 12028 irreducible k-points. The sums over the Fermi surface are at 300 K, without spin–orbit coupling. The plasma frequency is Drude's, unscreened. All electrons are taken to have one mean free path λ, which isn't calculated. Correlations that make electrons heavier are left out."], "values": {"plasma_frequency_eV": 4.85, "rms_fermi_velocity_1e5_m_per_s": 8.81, "resistivity_times_mean_free_path_1e-16_ohm_m2": 19.5, "lowest_plasma_frequency_eV": 2.45, "highest_plasma_frequency_eV": 5.68, "resistivity_times_mean_free_path_along_best_axis_1e-16_ohm_m2": 14.6, "resistivity_times_mean_free_path_along_worst_axis_1e-16_ohm_m2": 59.5}, "structure": {"cell": {"a": 4.258, "c": 10.882}, "sites": [["Ca", "2g", 0, 0.5, 0.2455], ["Au", "1a", 0, 0, 0], ["Ga", "1b", 0.5, 0.5, 0], ["Ga", "1c", 0.5, 0.5, 0.5], ["Ga", "1d", 0, 0, 0.5], ["Ga", "2g", 0, 0.5, 0.6364], ["Ga", "2g", 0, 0.5, 0.8625]], "relaxed_in": "r²SCAN", "starting_structure": "a calculated one from the Alexandria database"}, "ground_state": {"method": "r²SCAN", "program": "dft", "energy_above_hull_meV_per_atom": 24, "magnetic_order": "none"}, "notes_on_the_results": {"notes": ["The plasma frequency is 5.68 eV in the ab plane and 2.45 along c, with a root mean square of 4.85. On their own k-mesh, these sums have 0.23 states per eV and atom at the Fermi level.", "The resistivity times λ is 14.6 × 10⁻¹⁶ Ω m² in the ab plane and 59.5 along c, with a harmonic mean of 19.5.", "The remaining notes are on the crystal's structure and ground state.", "The crystal lies 24 meV per atom above another structure of this formula, one from the Materials Project in space group P4mm."]}, "run_times": {"this_property": ["r²SCAN single point with band energies (10 atoms, 256 k-points, bands at 50 k-points): 33 s on 4 vCPUs (AMD EPYC).", "r²SCAN single point with band energies, 18 runs (10 atoms, 256 k-points): from 12 s (bands at 112 k-points) to 83 s (bands at 2,232 k-points) on 16 vCPUs (AMD EPYC), summing to 14 min.", "BoltzTraP2, band interpolation and Boltzmann transport, 5 runs (10 atoms, 4 bands): from 5 s (112 irreducible k-points) to 26 s (1,672 irreducible k-points) on 4 vCPUs (AMD EPYC), summing to 59 s.", "BoltzTraP2, band interpolation and Boltzmann transport, 2 runs (10 atoms, 4 bands): 97 s (4,464 irreducible k-points) and 12 min (12,028 irreducible k-points) on 32 vCPUs.", "Together these used 11 vCPU-hours."]}}